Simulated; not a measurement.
{"series": "recombinative desorption, as the cover of the other sites changes (reaction: Cl* + H* → HCl(g); crystal: Si; face: (001)-2×1; a guest atom: with one Sb atom just under the site; at the two atoms of one dimer (Si–Cl and Si–H))", "what_changes": "the cover of the other sites", "about": "These values are gathered from the members' own records, and the series may have further members that aren't given here. A pair of members is compared in the methods that have both. The methods disagree on it if two put it in opposite orders, each by more than any stated margin, and it's otherwise too close to tell if one is within that margin. Signs are counted likewise. A percentage is null where the mean size is within the margin. Agreement between methods doesn't show that they're right.", "quantities": [{"quantity": "the largest rise on the whole way from the reactants to the products, any desorption included, in eV", "methods_and_checks": ["Plane-wave PAW DFT on slabs in the DFT code, with no zero-point terms. A learned potential proposed the structures, r²SCAN+rVV10 converged them, and any other method is a single point on those. This sort of step missed our check against measurements. Against 6 measured barriers to the desorption of H₂ from Si, Ge and diamond, and of HCl and HBr from Ge, with zero-point terms added and the lowest of our mechanisms for each, r²SCAN+rVV10 was off by 0.33 eV on average (15% of their mean size), and too high in 4. On the same structures the error was 0.34 eV (15%) in HSE06-D3(BJ), 0.43 eV (19%) in rev-vdW-DF2, 0.49 eV (21%) in RPBE. Of 8 differences over 0.3 eV between those cases, r²SCAN+rVV10 had the right sign in 8, and was off by 0.63 eV (39%) on average. Most of the references rest on desorption peaks with an assumed prefactor, and are uncertain by about 15%. The largest misses, on diamond, are each for one mechanism. RPBE has no dispersion term, so can put a state that dispersion binds, as it does a large adsorbed molecule, far too high. The methods' agreement is therefore also counted without it."], "members": [{"member": "H", "r²SCAN+rVV10": 2.07, "HSE06-D3(BJ)": 2.0, "rev-vdW-DF2": 1.94, "RPBE": 1.93}, {"member": "none", "note": "No saddle was found. Its own record lists a doubt. The program warned of one of its states in HSE06-D3(BJ).", "r²SCAN+rVV10": 2.96, "HSE06-D3(BJ)": 2.92, "rev-vdW-DF2": 2.63, "RPBE": 2.33}], "agreement": {"margin": 0.03, "all methods but RPBE": {"on_each_member's_sign": {"agree": 2, "disagree": 0}, "on_each_pair's_order": {"agree": 1, "disagree": 0}}, "all methods": {"on_each_member's_sign": {"agree": 2, "disagree": 0}, "on_each_pair's_order": {"agree": 1, "disagree": 0}}, "HSE06-D3(BJ) against r²SCAN+rVV10": {"on_each_member's_sign": {"agree": 2, "disagree": 0}, "on_each_pair's_order": {"agree": 1, "disagree": 0}, "mean_difference": -0.055, "mean_absolute_difference_as_percent_of_the_mean_size": 2.2, "mean_absolute_difference_in_changes_between_members_as_percent_of_their_mean_size": 3.4}, "rev-vdW-DF2 against r²SCAN+rVV10": {"on_each_member's_sign": {"agree": 2, "disagree": 0}, "on_each_pair's_order": {"agree": 1, "disagree": 0}, "mean_difference": -0.23, "mean_absolute_difference_as_percent_of_the_mean_size": 9.1, "mean_absolute_difference_in_changes_between_members_as_percent_of_their_mean_size": 22.5}, "RPBE against r²SCAN+rVV10": {"on_each_member's_sign": {"agree": 2, "disagree": 0}, "on_each_pair's_order": {"agree": 1, "disagree": 0}, "mean_difference": -0.385, "mean_absolute_difference_as_percent_of_the_mean_size": 15.3, "mean_absolute_difference_in_changes_between_members_as_percent_of_their_mean_size": 55.1}}}, {"quantity": "the reaction energy, in eV", "methods_and_checks": ["Plane-wave PAW DFT on slabs in the DFT code, with no zero-point terms. A learned potential proposed the structures, r²SCAN+rVV10 converged them, and any other method is a single point on those. This sort of step missed our check against measurements. Against 6 measured barriers to the desorption of H₂ from Si, Ge and diamond, and of HCl and HBr from Ge, with zero-point terms added and the lowest of our mechanisms for each, r²SCAN+rVV10 was off by 0.33 eV on average (15% of their mean size), and too high in 4. On the same structures the error was 0.34 eV (15%) in HSE06-D3(BJ), 0.43 eV (19%) in rev-vdW-DF2, 0.49 eV (21%) in RPBE. Of 8 differences over 0.3 eV between those cases, r²SCAN+rVV10 had the right sign in 8, and was off by 0.63 eV (39%) on average. Most of the references rest on desorption peaks with an assumed prefactor, and are uncertain by about 15%. The largest misses, on diamond, are each for one mechanism. RPBE has no dispersion term, so can put a state that dispersion binds, as it does a large adsorbed molecule, far too high. The methods' agreement is therefore also counted without it."], "members": [{"member": "H", "r²SCAN+rVV10": 2.07, "HSE06-D3(BJ)": 1.92, "rev-vdW-DF2": 1.94, "RPBE": 1.58}, {"member": "none", "note": "Its own record lists a doubt. The program warned of one of its states in HSE06-D3(BJ).", "r²SCAN+rVV10": 2.96, "HSE06-D3(BJ)": 2.92, "rev-vdW-DF2": 2.63, "RPBE": 2.33}], "agreement": {"margin": 0.03, "all methods but RPBE": {"on_each_member's_sign": {"agree": 2, "disagree": 0}, "on_each_pair's_order": {"agree": 1, "disagree": 0}}, "all methods": {"on_each_member's_sign": {"agree": 2, "disagree": 0}, "on_each_pair's_order": {"agree": 1, "disagree": 0}}, "HSE06-D3(BJ) against r²SCAN+rVV10": {"on_each_member's_sign": {"agree": 2, "disagree": 0}, "on_each_pair's_order": {"agree": 1, "disagree": 0}, "mean_difference": -0.095, "mean_absolute_difference_as_percent_of_the_mean_size": 3.8, "mean_absolute_difference_in_changes_between_members_as_percent_of_their_mean_size": 12.4}, "rev-vdW-DF2 against r²SCAN+rVV10": {"on_each_member's_sign": {"agree": 2, "disagree": 0}, "on_each_pair's_order": {"agree": 1, "disagree": 0}, "mean_difference": -0.23, "mean_absolute_difference_as_percent_of_the_mean_size": 9.1, "mean_absolute_difference_in_changes_between_members_as_percent_of_their_mean_size": 22.5}, "RPBE against r²SCAN+rVV10": {"on_each_member's_sign": {"agree": 2, "disagree": 0}, "on_each_pair's_order": {"agree": 1, "disagree": 0}, "mean_difference": -0.56, "mean_absolute_difference_as_percent_of_the_mean_size": 22.3, "mean_absolute_difference_in_changes_between_members_as_percent_of_their_mean_size": 15.7}}}]}